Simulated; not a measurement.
{"formula": "Mn5Ga3", "space_group": "Cmmm", "property": "a calculation that gave no result", "of": {"calculation": "a search for hops corrected by DFT", "settings": {"ion": "Mn", "by": "interstitial", "directions": 3}}, "method": {"name": "a search for hops corrected by DFT, for the crystal as relaxed in r²SCAN", "program": "UPET 0.3.1, and the DFT code"}, "notes": ["The remaining notes are on the crystal's structure and ground state.", "A non-collinear magnetic order, of which none was calculated, may be lower.", "r²SCAN can give a metal moments that are too large, or that the real one lacks, and can choose the wrong order.", "r²SCAN's large moments on Mn made several metals' volumes over 5% too large in our tests."], "caution": "The crystal's structure or ground state is in some doubt; see the notes after the results.", "structure": {"cell": {"a": 7.321, "b": 7.878, "c": 3.927}, "sites": [["Mn", "2a", 0, 0, 0], ["Mn", "4e", 0.25, 0.25, 0], ["Mn", "4h", 0.2567, 0, 0.5], ["Ga", "2b", 0.5, 0, 0], ["Ga", "4j", 0, 0.2375, 0.5]], "relaxed_in": "r²SCAN", "starting_structure": "a calculated one from the Alexandria database"}, "ground_state": {"method": "r²SCAN", "program": "dft", "energy_above_hull_meV_per_atom": 25, "magnetic_order": "antiferromagnetic"}, "notes_on_the_results": {"notes": ["No barrier is given for interstitial Mn in all three directions, since one candidate hop's saddle wasn't reached or wasn't sought, and the learned potential's rough energy halfway along it, 1.17 eV in this supercell, leaves open that this hop gives a lower path, once 0.57 eV is allowed for that energy's error. The search ran in the learned potential PET-OMat, in a supercell of 64 atoms that repeats every 10.7 Å, with the crystal's lattice held. The interstitial is neutral, since the crystal is a metal. As the potential relaxes it in this supercell, without DFT, the interstitial can rest in several forms. Form A is a pair of Mn atoms 2.03 Å apart that share one Mn1 site. Form B, which is 0.30 eV higher, is a pair of Mn atoms 2.04 Å apart that share one Mn2 site. Form C, which is 0.35 eV higher, is a pair of Mn atoms 2.03 Å apart that share one Mn3 site. Form D, which is 0.45 eV higher, is a pair of Mn atoms 1.99 Å apart that share one Mn1 site. In r²SCAN, form A is the lowest, and form C is 0.01 eV higher and form B is 0.39 eV higher. Energies are counted from the interstitial's lowest form, and the potential's values, in the same supercell, are in brackets. Those values, all of the potential's other figures below and the lengths of the hops come from structures that the potential relaxed and DFT didn't. The interstitial's hops calculated in r²SCAN are one from form A to form B, in which 3 atoms move together, by 1.14, 1.02 and 1.01 Å, with its saddle at 0.48 eV (0.39); one from form A to form C, in which 3 atoms move together, by 1.17, 1.03 and 1.02 Å, at 1.49 eV (0.45). The potential's own energies, on structures that it relaxed and DFT didn't, give 0.45 eV in this supercell. Taken as they stand, DFT's give a path in all three directions at 1.49 eV. That figure fails a check, so it may be far off, and doesn't count as a value. For such a defect a potential can be much farther from DFT than for a simple ion in a salt. In the supercell the potential has 0.39 eV for the saddle that limits its own easiest path, and on the same structures, with no atom moved, a second potential, MACE-MPA-0, has 0.10 eV.", "The remaining notes are on the crystal's structure and ground state.", "In its magnetic order, a distortion shifts atoms by up to 0.09 Å, which is averaged out in the structure that is given."]}, "run_times": {"this_calculation": ["The learned potential PET-OMat, relaxations and nudged elastic bands for an interstitial's hops, then single points of the smaller cell in MACE-MPA-0 (65 atoms, at least 2 paths, minima and saddles relaxed again with 321 atoms): 2.0 min on 16 vCPUs (Intel Xeon).", "The learned potential PET-OMat, finite-difference Hessian to precondition DFT's steps, 5 runs (65 atoms): 27 to 47 s each on 4 vCPUs (AMD EPYC), summing to 3.5 min.", "r²SCAN single point, 24 runs (65 atoms, 4×4×4 k-mesh, spin-polarised): 2.4 to 8.0 min each on 16 vCPUs, summing to 1.8 h.", "Together these used 29 vCPU-hours."]}}